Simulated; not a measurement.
{"formula": "CaYRh2Zn", "space_group": "Imm2", "property": "plasma frequency and Fermi velocity", "method": {"name": "r²SCAN", "program": "The DFT code and BoltzTraP2 26.3.1", "known_error": "In our tests on 28 metals, its plasma frequencies missed the measured ones by 13% in the median and were mostly too high, most of all in the magnets Fe and FeSn, at 1.7 and 2.6 times the measured."}, "notes": ["BoltzTraP2 interpolated the bands from 331 irreducible k-points. The sums over the Fermi surface are at 300 K, without spin–orbit coupling. The plasma frequency is Drude's, unscreened. All electrons are taken to have one mean free path λ, which isn't calculated. Correlations that make electrons heavier are left out."], "structure": {"cell": {"a": 4.076, "b": 5.818, "c": 8.354}, "sites": [["Ca", "2a", 0, 0, 0], ["Y", "2a", 0, 0, 0.4048], ["Rh", "4d", 0, 0.2647, 0.7061], ["Zn", "2b", 0, 0.5, 0.2073]], "relaxed_in": "r²SCAN", "starting_structure": "a calculated one from the Open Quantum Materials Database"}, "values": {"plasma_frequency_eV": 4.12, "rms_fermi_velocity_1e5_m_per_s": 5.43, "resistivity_times_mean_free_path_1e-16_ohm_m2": 16.4, "lowest_plasma_frequency_eV": 3.73, "highest_plasma_frequency_eV": 4.59, "resistivity_times_mean_free_path_along_best_axis_1e-16_ohm_m2": 12.4, "resistivity_times_mean_free_path_along_worst_axis_1e-16_ohm_m2": 21.0}, "ground_state": {"method": "r²SCAN", "program": "dft", "energy_above_hull_meV_per_atom": 0, "magnetic_order": "none"}, "notes_on_the_results": {"notes": ["The plasma frequency is 4.59 eV along a, 4.01 along b and 3.73 along c, with a root mean square of 4.12. On their own k-mesh, these sums have 0.44 states per eV and atom at the Fermi level.", "The resistivity times λ is 12.4 × 10⁻¹⁶ Ω m² along a, 18.1 along b and 21.0 along c, with a harmonic mean of 16.4."]}, "run_times": {"this_property": ["r²SCAN single point with band energies, 3 runs (5 atoms, 576 k-points): from 22 s (bands at 136 k-points) to 38 s (bands at 320 k-points) on 4 vCPUs (AMD EPYC), summing to 93 s.", "BoltzTraP2, band interpolation and Boltzmann transport, 2 runs (5 atoms, 4 bands): 6 s (136 irreducible k-points) and 6 s (331 irreducible k-points) on 4 vCPUs.", "Together these used 7.0 vCPU-minutes."]}}